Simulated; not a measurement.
{"formula": "PtS", "space_group": "P4_2/mmc", "property": "point defect", "of": {"defect": "interstitial Cu"}, "method": {"name": "r²SCAN supercell at one k-point, searched from several starting structures in PBEsol, corrected for its size, and set against HSE06's band edges", "program": "VASP 6.6.1, with our DFT code for the band edges and the permittivity, and pydefect 0.10.1 for the correction", "known_error": "This sort of defect wasn't checked systematically, but donors' levels deeper than 0.1 eV were 0.4 eV from measured ones on average, and anion vacancies' 0.6 eV; formation energies were 0.5 eV off for Schottky and Frenkel pairs, nearly all in halides, and a like calculation of neutral oxygen vacancies was 0.8 eV off."}, "notes": ["Charges from +3 to −1 were calculated, in a supercell of 48 atoms whose images lie 9.9 Å apart. There, at one k-point, VASP relaxed eight defect structures with PBEsol, and then, with r²SCAN, the best at each charge that the defect held. A relaxation stops, often at its first step in the second functional, once it is predicted to gain under 4 meV more in the first or 8 meV in the second, and that gain is counted. One that runs out of steps may have up to 50 meV left. The size correction (after Kumagai and Oba) uses a static permittivity of 12.3 to 16.5 by axis.", "Only the nearest neighbours are listed, so longer bonds may be left out."], "caution": "The crystal's structure or ground state is in some doubt; see the notes after the results.", "values": {"host_band_gap_eV": 1.66, "stable_charges": [1, 0], "transition_levels": [{"charges": "+1/0", "above_valence_band_eV": 1.63, "below_conduction_band_eV": 0.02, "kind": "shallow donor"}], "formation_energy_with_fermi_level_at_valence_band_top_eV": {"+1": 0.4, "0": 2.03}, "formation_energy_with_fermi_level_in_mid_gap_eV": 1.23, "growth_for_these_energies": {"favours_the_defect": "most", "chemical_potentials_from_elements_at_0_K_eV": {"Cu": -0.05}, "in_equilibrium_with": ["solid PtCu₃ from the Materials Project", "solid Cu₃S₂ (structure by analogy)"]}}, "structure": {"cell": {"a": 3.495, "c": 6.112}, "sites": [["Pt", "2c", 0, 0.5, 0], ["S", "2e", 0, 0, 0.25]], "relaxed_in": "r²SCAN", "starting_structure": "a measured one from the Crystallography Open Database"}, "ground_state": {"method": "r²SCAN", "program": "our DFT code", "energy_above_hull_meV_per_atom": 0, "magnetic_order": "none"}, "notes_on_the_results": {"notes": ["Aligned by the mean electrostatic potential, HSE06's valence-band top lies 0.54 eV below r²SCAN's, and its conduction-band bottom 0.42 eV above r²SCAN's, whose gap is 0.70 eV with the supercell's settings. These values leave out spin–orbit coupling, which narrows the ground state's gap by 0.09 eV. Unless it is said below, a deep level stays put while those edges move, so its depth changes by that edge's shift.", "The level (+1/0) is shallow: no deeper state of its electron was found by a search that began in PBEsol, and a hydrogen-like model with a calculated band mass of 0.32 free-electron masses binds it by roughly 0.024 eV.", "At a charge of +1, it has 4 Pt at 2.48 Å and 4 S at 2.54 Å.", "Where Cu has a partly filled d or f shell, its levels are less sure, since r²SCAN misplaces such a shell. This method can miss carriers that trap themselves on low-spin Co in its oxides, so it may miss one on Pt here, and a shallow level may in truth be deep.", "The remaining notes are on the crystal's structure and ground state.", "Learned potentials relaxed some other structures of this formula and put them higher, and DFT didn't calculate them, so one may still be lower.", "At its size, the gap in r²SCAN is typically 20 to 40% too narrow, by our tests, and can be under half the real one."]}, "run_times": {"this_property": ["Our DFT code, r²SCAN single point (4 atoms, 128 k-points): 1 s on 4 vCPUs (AMD EPYC).", "Our DFT code, HSE06 single point with band energies (4 atoms, 216 k-points, bands at 2 k-points): 30 s on 16 vCPUs (AMD EPYC).", "Our DFT code, r²SCAN single point with band energies (4 atoms, 405 k-points, bands at 4 k-points): 3 s on 4 vCPUs (AMD EPYC).", "Our DFT code, r²SCAN DFPT Γ-point phonons, permittivity and Born charges with their ground state (4 atoms, 486 k-points, 800-point k-mesh for the field's response in a reduced basis): 63 s on 16 vCPUs (AMD EPYC).", "pydefect, finite-size charge corrections, 8 runs: 2 s each on 4 vCPUs (Intel Xeon), summing to 16 s.", "Its runs, timed or not, include those on the perfect crystal, and any on an element, but not those behind its hull of competing phases."]}}